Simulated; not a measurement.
{"formula": "C16H14CuIN2S3", "space_group": "P-1", "property": "point defect", "of": {"defect": "I vacancy"}, "method": {"name": "r²SCAN+rVV10 supercell at one k-point, searched from several starting structures in PBEsol, corrected for its size, and set against HSE06's band edges", "program": "VASP 6.6.1, with our DFT code for the band edges and the permittivity, and pydefect 0.10.1 for the correction", "known_error": "Seven anion vacancies' levels were 0.6 eV from measured ones on average; formation energies were 0.5 eV off for Schottky and Frenkel pairs, nearly all in halides, and a like calculation of neutral oxygen vacancies was 0.8 eV off."}, "notes": ["Charges from +3 to −1 were calculated, in a supercell of 148 atoms whose images lie 11.8 Å apart. There, at one mean-value k-point, away from Γ, VASP relaxed ten defect structures with PBEsol, and then, with r²SCAN+rVV10, the best at each charge that the defect held. A relaxation stops, often at its first step in the second functional, once it is predicted to gain under 4 meV more in the first or 8 meV in the second, and that gain is counted. One that runs out of steps may have up to 50 meV left. The size correction (after Kumagai and Oba) uses a static permittivity of 3.7 to 4.3 by axis.", "The remaining notes are on the crystal's structure and ground state.", "r²SCAN binds monovalent Cu in halides too weakly against divalent Cu and the metal, by 0.3 to 0.5 eV for each Cu atom in our tests against measurement. So it makes the real CuCl, CuBr and CuI unstable, and halides with less Cu too stable.", "r²SCAN+rVV10 puts Cu's and Ag's filled d levels too high, so such a compound's gap is typically 0.6 to 1.1 eV too narrow, and can close."], "caution": "Some of these results are doubtful; see the notes after them.", "values": {"stable_charges": null, "transition_levels": null, "formation_energy_with_fermi_level_at_valence_band_top_eV": null, "formation_energy_with_fermi_level_in_mid_gap_eV": null}, "structure": {"cell": {"a": 8.14, "b": 10.329, "c": 11.171, "alpha": 74.34, "beta": 73.54, "gamma": 80.7}, "sites": [["N", "2i", 0.1749, 0.2622, 0.142], ["N", "2i", 0.2238, 0.5531, 0.7588], ["H", "2i", -0.0113, 0.1347, 0.1721], ["H", "2i", 0.0637, 0.3458, 0.6554], ["H", "2i", 0.1681, 0.1654, 0.8462], ["H", "2i", 0.1716, 0.6912, 0.5993], ["H", "2i", 0.178, 0.9241, 0.2019], ["H", "2i", 0.2038, 0.1995, 0.389], ["H", "2i", 0.2233, 0.9912, 0.8933], ["H", "2i", 0.2817, 0.344, 0.6453], ["H", "2i", 0.3033, 0.847, 0.7118], ["H", "2i", 0.3045, 0.4079, 0.9031], ["H", "2i", 0.3835, 0.3682, 0.1121], ["H", "2i", 0.3866, 0.5945, 0.2076], ["H", "2i", 0.4069, 0.8285, 0.8727], ["H", "2i", 0.4726, 0.7042, 0.4749], ["Cu", "2i", 0.005, 0.421, 0.1198], ["C", "2i", 0.123, 0.138, 0.1658], ["C", "2i", 0.1928, 0.3227, 0.5972], ["C", "2i", 0.222, 0.1787, 0.5861], ["C", "2i", 0.2227, 0.1373, 0.4794], ["C", "2i", 0.23, 0.0203, 0.1815], ["C", "2i", 0.2522, 0.0676, 0.6889], ["C", "2i", 0.2575, 0.0816, 0.8172], ["C", "2i", 0.2772, 0.9466, 0.6545], ["C", "2i", 0.2736, 0.6304, 0.6397], ["C", "2i", 0.3424, 0.268, 0.1318], ["C", "2i", 0.348, 0.4727, 0.8084], ["C", "2i", 0.405, 0.0272, 0.1689], ["C", "2i", 0.4277, 0.4421, 0.3755], ["C", "2i", 0.4439, 0.6371, 0.5697], ["C", "2i", 0.46, 0.1555, 0.1432], ["C", "2i", 0.4799, 0.5285, 0.2539], ["S", "2i", 0.2073, 0.4465, 0.4464], ["S", "2i", 0.2621, 0.9664, 0.5014], ["S", "2i", 0.4653, 0.1249, 0.8197], ["I", "2i", 0.1339, 0.6532, 0.0545]], "relaxed_in": "r²SCAN+rVV10", "starting_structure": "a measured one from the Crystallography Open Database"}, "ground_state": {"method": "r²SCAN+rVV10", "program": "our DFT code", "energy_above_hull_meV_per_atom": 220, "magnetic_order": "none"}, "notes_on_the_results": {"notes": ["The band edges are HSE06's, by our DFT code, 3.0 eV apart. Aligned by the mean electrostatic potential, HSE06's valence-band top lies 0.76 eV below r²SCAN+rVV10's, and its conduction-band bottom 0.33 eV above r²SCAN+rVV10's, whose gap is 1.89 eV with the supercell's settings. These values leave out spin–orbit coupling, which narrows the ground state's gap by 0.02 eV. Unless it is said below, a deep level stays put while those edges move, so its depth changes by that edge's shift.", "The defect's levels aren't settled, since at a charge of +3, +2 and −1 a run didn't finish or didn't settle.", "The study goes on without counting those runs of the defect, so none of the numbers below is settled. That leaves no calculated state at a charge of +3, +2 and −1, though one there may be stable. It may lie far lower, so any formation energy below may be far too high, and any charge beyond those that were calculated is a guess. As the Fermi level rises through the gap, the defect's charge goes from +1 to 0. (+1/0) isn't settled: at a charge of 0, no state was found that holds its electron, but with a calculated band mass of 2.9 free-electron masses that would be bound too tightly for a hydrogen-like model. It isn't known whether the defect can turn negative.", "At a charge of +1, its 2 nearest Cu (at first 2.61 to 2.83 Å away) move about 0.7 Å outwards, and its 5 nearest H (at first 2.92 to 3.19 Å away) move by up to 0.3 Å outwards and 0.2 Å inwards.", "Formation energy, not settled: 1.44 eV with the Fermi level in mid-gap (−0.05 eV at the valence-band top and 2.68 eV or less at the conduction-band bottom), with a chemical potential, counted from the element at 0 K, of −0.97 eV for I, in equilibrium with elemental C, solid CH₄ from the Materials Project, solid NH₄I from the Materials Project, solid (NH₄)₂S₅ from the Materials Project and solid (NH₄)₂S from OQMD. By these energies the crystal can't form from H₂, I₂ and N₂ at 1000 K and 1 bar (−0.71 eV for H, −1.06 eV for I and −1.03 eV for N), so, of the growths that its competing phases allow, the one that needs the least of those gases is taken, whether or not it is the best. Where the energy is below zero, the defect would form until it had moved the Fermi level. These energies put the crystal 220 meV per atom above its competing phases of other formulas, so it is taken as level with them, which narrows the chemical potentials' range or fixes them.", "At a charge of +3, +2 and −1 at least one starting structure didn't settle, or rearranged the whole cell, and is left out.", "These further numbers aren't settled. With a calculated band mass of 2.9 free-electron masses, a hydrogen-like model would bind the electron at a charge of 0 by roughly 2.6 eV, though it doesn't hold for so tight an orbit.", "The remaining notes are on the crystal's structure and ground state.", "Its volume ends 6% smaller than in the measured structure from which it began. The calculation leaves out thermal and zero-point expansion."]}, "run_times": {"this_property": ["Our DFT code, r²SCAN single point, 2 runs (74 atoms): 11 s (12 k-points) and 27 s (60 k-points) on 16 vCPUs (AMD EPYC).", "Our DFT code, r²SCAN single point with band energies, 3 runs (74 atoms): from 22 s (24 k-points, bands at 4 k-points) to 52 s (12 k-points, bands at 69 k-points) on 16 vCPUs, summing to 1.7 min.", "Our DFT code, HSE06 single point with band energies (74 atoms, 8 k-points, bands at 2 k-points): 7.5 min on 32 vCPUs (Intel Xeon).", "Our DFT code, r²SCAN DFPT Γ-point phonons, permittivity and Born charges with their ground state (74 atoms, 18 k-points, further k-points of its own for the field's response): 10 min on 16 vCPUs (Intel Xeon).", "pydefect, finite-size charge corrections, 4 runs: 2 to 4 s each on 4 vCPUs (Intel Xeon), summing to 13 s.", "Its runs, timed or not, include those on the perfect crystal, and any on an element, but not those behind its hull of competing phases."]}}